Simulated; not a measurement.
{"formula": "Ba3CaRuO6", "space_group": "R-3c", "property": "surface energy and band edges", "of": {"face": "(0 1 -1 2)", "terminations": ["O, with BaCa at 1.32 Å beneath it as cut", "O, with Ba at 1.06 Å beneath it as cut"]}, "method": {"name": "r²SCAN on a slab, with HSE06 for the band edges that are marked so", "program": "dft", "known_error": "Magnets with a gap are untested, and on ten faces of other crystals ionisation energies were on average 0.8 eV too low in r²SCAN and 0.4 eV off in HSE06, and up to 1.7 and 1.1 too low."}, "notes": ["The slab was started in the crystal's magnetic order, and no other was tried at the face.", "The moments are sizes, for each element's outermost atoms, however deep those lie. Each is within a sphere whose radius is about 0.4 of its atom's shortest bond, so a change in that bond at the face changes the value by that alone.", "The cut isn't flat, but goes round some atoms.", "The cut breaks 16.4 Ba–O (2.69 to 2.92 Å), 5.5 Ca–O (2.36 Å) and 2.7 Ru–O (2.04 Å) bonds per nm², for the two new faces together.", "The slab's two sides differ, so its energy and stress are their means, and any pair of numbers is in the order of the terminations.", "The slab's atoms weren't shaken in DFT, so any distortion that orders the orbitals at the face may have been missed. In our tests with a U on six faces whose ions have a choice of orbitals, shaking lowered two surface energies, by 12 and 23%.", "The slab is bare and stoichiometric. A learned potential (PET-OMat) chose its cut and starting positions, from which r²SCAN relaxed it, with its middle held. A reconstruction may have been missed.", "The remaining notes are on the crystal's structure and ground state.", "r²SCAN can choose the wrong magnetic order, or give one to a crystal that really has none."], "caution": "The crystal's structure or ground state is in some doubt; see the notes after the results.", "values": {"mean_surface_energy_J_per_m2": 1.03, "ionisation_energy_eV": [2.65, 3.3], "electron_affinity_eV": [2.22, 2.88], "ionisation_energy_hse06_eV": [3.58, 4.25], "electron_affinity_hse06_eV": [1.75, 2.41], "mean_tensile_surface_stress_averaged_over_directions_N_per_m": 0.5, "outer_atoms_move_out_from_slab_middle_A": [{"O": -0.69}, {"O": -0.2}], "moment_within_spheres_of_topmost_atoms_μB": [{"Ru": 1.13}, {"Ru": 1.0}], "their_moment_within_spheres_in_the_crystal_μB": [{"Ru": 1.17}, {"Ru": 1.17}]}, "structure": {"cell": {"a": 10.308, "c": 11.613}, "sites": [["Ba", "18e", 0.361, 0, 0.25], ["Ca", "6a", 0, 0, 0.25], ["Ru", "6b", 0, 0, 0], ["O", "36f", 0.0198, 0.1686, 0.3956]], "relaxed_in": "r²SCAN", "starting_structure": "a guess, made by putting other elements into another crystal's structure, and relaxing or resizing it with learned potentials", "slab": {"atoms": 110, "thickness_A": 24.3, "surface_cell": {"a": 7.1, "b": 10.31, "gamma": 90.0}}}, "ground_state": {"method": "r²SCAN", "program": "dft", "energy_above_hull_meV_per_atom": 0, "magnetic_order": "antiferromagnetic"}, "notes_on_the_results": {"notes": ["Another cut of this face gives 1.16 J/m².", "The remaining notes are on the crystal's structure and ground state.", "Without a U, the gap in r²SCAN of a compound with moments on an open d shell can be several times too narrow.", "The ground state leaves out spin–orbit coupling, which is strong on Ru, and can change or remove the moments, and with them the order and any gap."]}, "run_times": {"this_property": ["The learned potential PET-OMat, first guess at the structure, which DFT may not use (22 atoms): 16 s on 4 vCPUs (AMD EPYC).", "The learned potential PET-OMat, screening and relaxations of candidate slabs, 4 runs: from 82 s (at most 96 atoms, 1 face) to 4.1 min (at most 96 atoms, 10 faces) on 16 vCPUs (AMD EPYC), summing to 10 min.", "r²SCAN relaxation in a fixed cell, 9 runs (spin-polarised, cell with vacuum): from 2.4 min (44 atoms, 16 k-points, 7 steps) to 16 min (110 atoms, 12 k-points, 7 steps) on 16 vCPUs (AMD EPYC), summing to 58 min.", "r²SCAN single point, 18 runs (spin-polarised): from 19 s (22 atoms, 84 k-points) to 18 min (110 atoms, 48 k-points, cell with vacuum) on 16 vCPUs (AMD EPYC), summing to 63 min.", "r²SCAN single point with band energies, 5 runs (spin-polarised): from 9 s (22 atoms, 54 k-points, bands at 1 k-point) to 25 min (110 atoms, 48 k-points, bands at 17 k-points, cell with vacuum) on 16 vCPUs (AMD EPYC), summing to 45 min.", "r²SCAN single point with band energies (22 atoms, 3×3×3 k-mesh, bands at 1 k-point, spin-polarised): 15 s on 4 vCPUs (AMD EPYC).", "HSE06 single point with band energies (22 atoms, 3×3×3 k-mesh, bands at 2 k-points, spin-polarised): 80 s on 16 vCPUs (AMD EPYC).", "HSE06 single point, 3 runs (spin-polarised, cell with vacuum): from 6.3 min (44 atoms, 9 k-points) to 13 min (66 atoms, 6 k-points) on 16 vCPUs (AMD EPYC), summing to 27 min.", "HSE06 single point, unfinished (66 atoms, 6 k-points, spin-polarised, cell with vacuum): 5.0 h on 32 vCPUs (Intel Xeon).", "Together these used 214 vCPU-hours.", "These runs were for 4 cuts of its faces together."]}}